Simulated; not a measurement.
{"formula": "Cs2Pa3PuO12", "space_group": "R-3m", "property": "electric field gradients and quadrupole couplings", "method": {"name": "r²SCAN", "program": "dft", "known_error": "In our tests on 74 crystals, none a known magnet or with a U, 83 quadrupole couplings lay typically 10% from the measured ones, but small ones can be far off, and in four salts with nearly degenerate d orbitals Fe's Mössbauer splittings were mostly 1.6 to 3 times too large."}, "notes": ["The gradients are for atoms at rest. Vzz is the tensor's principal value of largest size. A coupling is the size of eQVzz/h, for the isotope's tabulated quadrupole moment Q (Stone, IAEA, INDC(NDS)-0833, 2021). A site's number counts its element's sites in the structure's order.", "Spin–orbit coupling is left out, which can move the gradients at and beside Pa and Pu. In our tests it moved some heavy elements' by next to nothing, and Bi's in Bi₂Se₃ by over half.", "The gradients are those of the magnetic state, whose order, uneven filling of the orbitals or slight distortion can give a site a gradient or an asymmetry that the structure's symmetry forbids. Where it makes a site's atoms differ, the largest is given. An NQR line leaves out the hyperfine field of that order, which would split it.", "The remaining notes are on the crystal's structure and ground state.", "Few compounds of Pa have been made, so a missing competing phase is likelier than usual.", "A partly filled 5f shell has several states in r²SCAN, and a calculation can end in one that is up to 0.1 eV per atom above the lowest, with another gap and another ranking of the magnetic orders.", "r²SCAN puts the filled 5f levels of plutonium too high and the empty ones too low, so the real gap may be much wider than r²SCAN's, as it was by 1.5 to 2 eV in our tests of three dioxides.", "With spin–orbit coupling a gap in r²SCAN is usually too narrow, so it needn't be nearer the real one than the gap without.", "r²SCAN can choose the wrong magnetic order, or give one to a crystal that really has none."], "caution": "Some of these results are doubtful; see the notes after them.", "structure": {"cell": {"a": 7.973, "c": 19.64}, "sites": [["Cs", "6c", 0, 0, 0.3796], ["Pa", "9d", 0.5, 0, 0.5], ["Pu", "3a", 0, 0, 0], ["O", "18h", 0.119, 0.881, 0.9423], ["O", "18h", 0.1274, 0.8726, 0.1913]], "relaxed_in": "r²SCAN", "starting_structure": "a calculated one from the Alexandria database"}, "values": {"sites": {"Cs": {"Vzz_1e21_V_per_m2": 0.73, "asymmetry": 0.0, "isotope": "133Cs", "quadrupole_coupling_size_MHz": 0.061, "highest_NQR_line_MHz": 0.013}, "Pa": {"Vzz_1e21_V_per_m2": null}, "Pu": {"Vzz_1e21_V_per_m2": null}, "O1": {"Vzz_1e21_V_per_m2": 4.67, "asymmetry": 0.18, "Vzz_axis": "towards a neighbouring Pu", "isotope": "17O", "quadrupole_coupling_size_MHz": 2.89, "highest_NQR_line_MHz": 0.861}, "O2": {"Vzz_1e21_V_per_m2": -0.91, "asymmetry": 0.93, "Vzz_axis": "at 80° to its shortest bond (to Pa)", "isotope": "17O", "quadrupole_coupling_size_MHz": 0.565, "highest_NQR_line_MHz": 0.151}}}, "ground_state": {"method": "r²SCAN", "program": "dft", "energy_above_hull_meV_per_atom": 27, "magnetic_order": "antiferromagnetic"}, "notes_on_the_results": {"notes": ["In 10²¹ V/m², Vzz comes out as +23.1 (asymmetry 0.30) at Pa and +11.9 (asymmetry 0.00) at Pu. That isn't given as a value, since the f shell may be partly filled, and this calculation can't be relied on for which of its orbitals are filled.", "By Löwdin's projections, O1's p orbital along the axis of Vzz holds 1.46 electrons, and the two across it 1.61 each on average; O2's p orbital along the axis of Vzz holds 1.62 electrons, and the two across it 1.57 each on average. These counts move charge from anions to cations, so they compare only between sites with like neighbours, and to about 0.03 electron. In our tests an imbalance of under 0.2 electron followed the gradient poorly.", "Where the asymmetry is near 1, Vzz's sign and axis say little.", "The remaining notes are on the crystal's structure and ground state.", "The ground state's moments on plutonium are the spins alone, without the orbital moments that spin–orbit coupling brings. The real moments on plutonium, and their order, may be quite different, or they may vanish.", "The spins lie 8.0 Å or more apart and hardly couple, so they would be paramagnetic at all but the lowest temperatures.", "The ground state's band edges weren't searched for again with spin–orbit coupling, so its gap with that may be too wide."]}, "run_times": {"this_property": ["r²SCAN single point with electric field gradients (36 atoms, 64 k-points, spin-polarised): 57 s on 16 vCPUs (Intel Xeon).", "r²SCAN single point (36 atoms, 64 k-points, spin-polarised): 35 s on 16 vCPUs (AMD EPYC).", "Together these used 25 vCPU-minutes."]}}